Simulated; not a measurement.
{"formula": "TiCu3Zn9", "space_group": "C2/m", "property": "magnetic moments under pressure", "method": {"name": "r²SCAN, from cells of slightly less and more volume with the shape and atoms relaxed, at 0 K", "program": "dft", "known_error": "In our tests of r²SCAN on three strongly magnetic metals, the net moment's fall with pressure was within 12% of the measured one in two of them, but three times too small in YFe₂, and in 29 crystals whose d ln m/d ln V was 1 or more, another meta-GGA found no magnetic order in half, and typically differed by a factor of two in the rest."}, "caution": "The crystal's structure or ground state is in some doubt; see the notes after the results.", "structure": {"cell": {"a": 4.892, "b": 12.052, "c": 6.509, "beta": 112.03}, "sites": [["Ti", "2a", 0, 0, 0], ["Cu", "2c", 0, 0, 0.5], ["Cu", "4e", 0.25, 0.25, 0], ["Zn", "2d", 0, 0.5, 0.5], ["Zn", "8j", 0.1079, 0.3935, 0.2095], ["Zn", "8j", 0.1639, 0.1736, 0.3398]], "relaxed_in": "r²SCAN", "starting_structure": "a calculated one from the Alexandria database"}, "values": {"log_moment_slope_with_log_volume": 7.33, "hydrostatic_bulk_modulus_GPa": 111}, "ground_state": {"method": "r²SCAN", "program": "dft", "energy_above_hull_meV_per_atom": 33, "magnetic_order": "antiferromagnetic"}, "notes_on_the_results": {"notes": ["With 2% less and more volume (steps of 0.02 in ln V), and the shape and atoms relaxed, in the same magnetic order, the pressure changes by +2.32 and −2.10 GPa, which is a bulk modulus of 111 GPa. Each 1% of volume changes a by 0.40%, b by 0.30% and c by 0.31%, and the angles too.", "The integral of the spin density's size, which is 0.10 μB per atom, changes by −16.19% when squeezed and by +13.12% when stretched, so d ln m/d ln V is 7.33.", "The remaining notes are on the crystal's structure and ground state.", "Only some starts reach its moments, and DFT often gives such a metal moments that the real one lacks, so this one's may not be real."]}, "run_times": {"this_property": ["r²SCAN relaxation in a fixed cell, 11 runs (26 atoms, 280 k-points, spin-polarised): from 5.0 min (1 step) to 9.5 min (3 steps) on 16 vCPUs (Intel Xeon), summing to 80 min."]}}